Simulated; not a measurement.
{"formula": "Cs2LaPu3O12", "space_group": "C2/m", "property": "refractive index and optical absorption", "method": {"name": "r²SCAN by independent particles, moved to HSE06's gap, without excitons, local fields, phonons or spin–orbit coupling", "program": "dft", "known_error": "We have no test on magnets, and in our tests on 54 other crystals with direct gaps over 1.2 eV, it missed the refractive index measured below the gap by 3% on average."}, "notes": ["Spin–orbit coupling, which is left out, splits a partly filled f shell, and may change the gap and this spectrum markedly.", "The onsets share the error of HSE06's gap. We have no test on such magnets, and in our tests on four magnetic dioxides of actinides HSE06 missed the measured gap by 0.3 eV on average.", "The remaining notes are on the crystal's structure and ground state.", "A partly filled 5f shell has several states in r²SCAN, and a calculation can end in one that is up to 0.1 eV per atom above the lowest, with another gap and another ranking of the magnetic orders. An order of the 5f electrons can distort a crystal far more here than it really does: in our tests it strained a cubic one by 3.5%.", "r²SCAN puts the filled 5f levels of plutonium too high and the empty ones too low, so the real gap may be much wider than r²SCAN's, as it was by 1.5 to 2 eV in our tests of three dioxides.", "r²SCAN can choose the wrong magnetic order, or give one to a crystal that really has none."], "caution": "Some of these results are doubtful; see the notes after them.", "values": {"refractive_index_at_long_wavelengths": 2.08, "electronic_permittivity": 4.31, "refractive_index_at_589_nm": 2.18, "refractive_index_at_589_nm_by_polarisation": {"at 28° from a": 2.13, "along b": 2.16, "at 62° from c": 2.26}, "birefringence_at_long_wavelengths": 0.079, "birefringence_at_589_nm": 0.124, "abbe_number": null, "onset_of_direct_absorption_at_1_per_μm_eV": 2.72, "onset_above_band_gap_eV": 0.24, "onset_of_direct_absorption_at_10_per_μm_eV": 3.13, "direct_absorption_at_589_nm_per_μm": 0, "efficiency_of_an_ideal_solar_cell_0.5_μm_thick_by_direct_absorption_percent": 7.7}, "structure": {"cell": {"a": 12.5, "b": 7.859, "c": 8.002, "beta": 123.46}, "sites": [["Cs", "4i", 0.375, 0, 0.6165], ["La", "2a", 0, 0, 0], ["Pu", "2c", 0, 0, 0.5], ["Pu", "4e", 0.25, 0.25, 0], ["O", "4i", 0.0761, 0, 0.3418], ["O", "4i", 0.2226, 0, 0.0862], ["O", "8j", 0.1032, 0.2952, 0.9895], ["O", "8j", 0.1266, 0.182, 0.6775]], "relaxed_in": "r²SCAN", "starting_structure": "a calculated one from the Alexandria database"}, "ground_state": {"method": "r²SCAN", "program": "dft", "energy_above_hull_meV_per_atom": 24, "magnetic_order": "ferromagnetic", "kind_of_order_is_decided_in_this_method": false}, "notes_on_the_results": {"notes": ["Every transition is moved up by 1.60 eV, which makes the least direct gap 2.51 eV, as in HSE06. The band gap in HSE06 is 2.48 eV, and without phonons nothing is absorbed between the two.", "The transition across r²SCAN's least direct gap, at Γ, is forbidden or nearly so: its Kane energy 2|p|²/m is under 0.01 eV. No transition at that point up to 3.0 eV higher has a mean Kane energy of 1 eV.", "Some polarisation reaches 1 per μm at 2.70 eV, and at 3.59 eV all of them do, a spread of 0.89 eV. The first polarisation lies at 50° from c and the last at 23° from a, 84° apart.", "Up to 10 eV, the mean ε₂, smoothed by 0.1 eV, has peaks of 1.6 at 3.2 eV, 3.4 at 4.3 eV, 3.9 at 7.5 eV and 3.2 at 8.6 eV.", "The mean index rises by 0.1206 from 656 to 486 nm, for an Abbe number of 9.8, which doesn't count, since the crystal absorbs at or near those wavelengths.", "Sunlight (AM1.5G) offers 6.4 mA/cm² above the band gap of 2.48 eV, of which a film 500 nm thick on a mirror, with no reflection at its front, absorbs 3.9. With only the radiative loss of a perfect absorber with that gap, a film's efficiency would be 7.7%. That is as uncertain as the absorption near the edge.", "The shift exceeds the gap that it corrects, so the strength of the absorption near the edge is uncertain. Where that absorption is strong, the index is uncertain too, even at long wavelengths. In a magnet one shift for all transitions is crude, and those within an ion's own shell, which colour many such crystals, are missing. With Pu, spin–orbit coupling could lower the edge by anything from almost nothing to about 1.2 eV, and no value from this spectrum is corrected for that. If p, d or f levels of Pu form a band edge, spin–orbit coupling mixes them, which can brighten a weak or forbidden transition, though not one that parity forbids, and can shrink the spread between polarisations. r²SCAN misplaces the f levels of La and Pu, so the transitions from or to them are unreliable.", "The remaining notes are on the crystal's structure and ground state.", "The crystal's relaxation began in space group R-3m with 18 atoms in the primitive cell, and didn't keep that symmetry.", "The ground state's moments on plutonium are the spins alone, without the orbital moments that spin–orbit coupling brings. The real moments on plutonium, and their order, may be quite different, or they may vanish.", "The magnetic order is undecided, since an order that lay near or below parallel spins in rougher runs has no final run on this structure."]}, "run_times": {"this_property": ["HSE06 single point with band energies, 2 runs (18 atoms, 3×3×3 k-mesh, bands at 5 k-points, spin-polarised): 9.3 to 17 min each on 16 vCPUs (Intel Xeon).", "PBEsol+U single point, 2 runs (18 atoms, 2×2×2 k-mesh, spin-polarised): 33 to 42 s each on 4 vCPUs (Intel Xeon).", "PBEsol+U search for the lowest filling of the orbitals (18 atoms, 2×2×2 k-mesh, spin-polarised, light settings): 5.2 min on 4 vCPUs (Intel Xeon).", "r²SCAN single point with independent-particle optics, 2 runs (18 atoms, 5×5×5 k-mesh, spin-polarised): 2.2 min (1 k-point for the optics, 73 empty bands) and 32 min (113 empty bands, k·p interpolation between the k-points) on 16 vCPUs (Intel Xeon).", "Together these used 16 vCPU-hours."]}}